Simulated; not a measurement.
{"formula": "AlAsO4", "space_group": "Cmcm", "property": "relaxed structure and formation energy", "method": {"name": "r²SCAN", "program": "dft", "known_error": "On oxides and halides in our tests, it missed measured formation enthalpies by 0.07 eV per atom and volumes by 1% on average. Its competing phases and elements may have used any of our builds. Put on one zero, their energies agreed within 0.13 meV per atom in nine of ten, but about one magnetic run in fifty ended in another state."}, "notes": ["A learned potential took the relaxation's first steps, and DFT finished it. No distortion of lower symmetry was looked for, except any that an order of spins or orbitals brings, so the crystal may be unstable against one.", "The hull is built from a list of measured and predicted phases of these elements, in the same method. Most of those were relaxed by a learned potential and then loosely by DFT, which in a few left the potential's cell as it was.", "A label such as O1 counts that element's sites, in the structure's order.", "The formation energy is relative to fcc Al, black As (not its usual form) and O₂ molecules.", "The gap in r²SCAN is typically 20 to 30% too narrow, by our tests."], "values": {"formation_energy_eV_per_atom": -2.141, "energy_above_hull_meV_per_atom": 34, "cohesive_energy_eV_per_atom": 5.11, "band_gap_eV": 3.85, "gap_is_direct": true, "least_direct_gap_eV": 3.85, "density_g_per_cm3": 4.39, "volume_Å3_per_atom": 10.46, "magnetic_order": "none", "dimensions_of_bonding": 3, "is_polar": false, "nearest_neighbours_Å": {"As–O": 1.65, "Al–O": 1.82}, "neighbours": {"Al": "6 O (2 at 1.82 and 4 at 1.98 Å) [AlO₆ octahedron, angles 80 to 100°]", "As": "4 O (2 at 1.65 and 2 at 1.73 Å) [AsO₄ tetrahedron, angles 106 to 113°]", "O1": "1 As at 1.65 Å and 1 Al at 1.82 Å (As–O–Al 127°)", "O2": "1 As at 1.73 Å and 2 Al at 1.98 Å"}, "shortest_distances_of_other_pairs_Å": {"Al–Al": 3.01}, "lowest_mixture_of_other_formulas": [{"formula": "As2O5", "space_group": "P2_12_12_1", "share_of_atoms": 0.583, "formation_energy_eV_per_atom": -1.209, "structure_is_from": "the Materials Project"}, {"formula": "Al2O3", "space_group": "R-3c", "share_of_atoms": 0.417, "formation_energy_eV_per_atom": -3.308, "structure_is_from": "the Materials Project"}], "energy_above_that_mixture_meV_per_atom": -57}, "measured": ["Measured on AlAsO4 (trigonal, P3121): density 3.25 g/cm³ (298 K).", "Measured on AlAsO4 (alarsite, P3121): density 3.32 g/cm³.", "Measured on AlAsO4 (P3121): density 3.25 g/cm³.", "Measured on AlAsO4 (P3121): formation enthalpy -1431.1 kJ/mol, or -2.4721 eV/atom (298.15 K).", "Measured on AlAsO4 (P3121): formation enthalpy -1431.1 kJ/mol (298.15 K).", "Measured on AlAsO4 (P3121): volume 13.66 Å³/atom (diffraction).", "Measured on AlAsO4 (P3121): volume 13.68 Å³/atom (diffraction)."], "structure": {"cell": {"a": 5.304, "b": 7.875, "c": 6.011}, "sites": [["Al", "4a", 0, 0, 0], ["As", "4c", 0, 0.3466, 0.25], ["O", "8f", 0, 0.2307, 0.0207], ["O", "8g", 0.2407, 0.9792, 0.25]], "relaxed_in": "r²SCAN", "before_relaxation": {"source": "a calculated one from the Alexandria database", "space_group": "Cmcm", "cell": {"a": 5.366, "b": 8.007, "c": 6.116}, "sites": [["Al", "4a", 0, 0, 0], ["As", "4c", 0, 0.3447, 0.25], ["O", "8f", 0, 0.2288, 0.02], ["O", "8g", 0.2398, 0.9787, 0.25]]}}, "notes_on_the_results": {"notes": ["Through its 6 O, Al shares edges with 2 Al, and corners with 6 As. Through its 4 O, As shares corners with 6 Al.", "The crystal lies 34 meV per atom above another structure of this formula, a measured one (COD 9008401) in space group P3_221. That structure has a formation energy of −2.175 eV per atom and 13.8 Å³ per atom, and is listed with 18 atoms in its primitive cell. On its own mesh of k-points, that structure's gap is 5.0 eV in r²SCAN.", "No moments survive from a start with parallel spins.", "The band gap is direct, at Γ."]}, "run_times": {"relaxation_and_ground_state": ["The learned potential PET-MAD, first guess at the structure, which DFT may not use (12 atoms): 14 s on 4 vCPUs (Intel Xeon).", "r²SCAN single point, 2 runs (12 atoms): 9 s (72 k-points, spin-polarised) and 10 s (320 k-points) on 4 vCPUs (AMD EPYC).", "r²SCAN relaxation (12 atoms, 72 k-points, 5 steps): 8 s on 4 vCPUs (AMD EPYC).", "r²SCAN single point with band energies, 2 runs (12 atoms, 72 k-points): 6 s (bands at 4 k-points) and 11 s (bands at 109 k-points) on 4 vCPUs (AMD EPYC).", "Together these used 3.9 vCPU-minutes."]}}